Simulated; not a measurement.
{"formula": "C20H17NO8S2", "space_group": "P1", "property": "refractive index and optical absorption", "method": {"name": "r²SCAN+rVV10 by independent particles, moved to HSE06's gap, without excitons, local fields, phonons or spin–orbit coupling", "program": "dft", "known_error": "In our tests on three crystals of molecules or rare-gas atoms the refractive index was 6 to 9% too high, partly because their relaxed cells are denser than the measured ones."}, "notes": ["Local fields, which are strong in a molecule or a molecular ion, would lower the index most along its bonds, and can halve the birefringence, though they hardly changed a carbonate's.", "The onsets rest on HSE06's gap, which is too narrow in such crystals, and leave out excitons, which lower a real edge and so take back much of that error, or reverse it. In our two tests, that gap lay 0.3 and 0.4 eV above the measured edge of absorption.", "Coordinates of k are in the reciprocal axes of the conventional cell.", "The remaining notes are on the crystal's structure and ground state.", "In a crystal of molecules, the gap in r²SCAN+rVV10 was typically 35 to 45% narrower than by G₀W₀ in our tests."], "caution": "The crystal's structure or ground state is in some doubt; see the notes after the results.", "values": {"refractive_index_at_long_wavelengths": 1.75, "electronic_permittivity": 3.05, "refractive_index_at_589_nm": 1.79, "refractive_index_at_589_nm_by_polarisation": {"at 44° from a": 1.57, "at 39° from c": 1.87, "at 24° from b": 1.92}, "birefringence_at_long_wavelengths": 0.308, "birefringence_at_589_nm": 0.351, "abbe_number": 21, "onset_of_direct_absorption_at_1_per_μm_eV": 3.71, "onset_above_band_gap_eV": 0.06, "onset_of_direct_absorption_at_10_per_μm_eV": 3.8, "direct_absorption_at_589_nm_per_μm": 0, "efficiency_of_an_ideal_solar_cell_0.5_μm_thick_by_direct_absorption_percent": 0.5}, "structure": {"cell": {"a": 7.465, "b": 8.05, "c": 8.665, "alpha": 94.41, "beta": 102.74, "gamma": 100.13}, "sites": [["C", "1a", 0, 0, 0], ["C", "1a", 0.0137, 0.9234, 0.8553], ["C", "1a", 0.2488, 0.6433, 0.2569], ["C", "1a", 0.2927, 0.4845, 0.2279], ["C", "1a", 0.3344, 0.7794, 0.1932], ["C", "1a", 0.4226, 0.461, 0.139], ["C", "1a", 0.4603, 0.7585, 0.0987], ["C", "1a", 0.4741, 0.2855, 0.7124], ["C", "1a", 0.5057, 0.5987, 0.075], ["C", "1a", 0.5071, 0.5923, 0.6608], ["C", "1a", 0.5455, 0.9065, 0.0263], ["C", "1a", 0.5565, 0.4341, 0.6394], ["C", "1a", 0.5889, 0.7307, 0.5968], ["C", "1a", 0.6846, 0.4147, 0.5466], ["C", "1a", 0.7209, 0.7088, 0.5097], ["C", "1a", 0.7681, 0.551, 0.4823], ["C", "1a", 1.005, 0.2669, 0.8879], ["C", "1a", 1.0156, 0.1875, 0.7431], ["C", "1a", 0.9978, 0.1719, 0.0143], ["C", "1a", 1.0221, 0.016, 0.726], ["H", "1a", -0.0097, 0.9269, 0.0985], ["H", "1a", 0.1503, 0.6605, 0.3285], ["H", "1a", 0.305, 0.9045, 0.2187], ["H", "1a", 0.3872, 0.322, 0.7898], ["H", "1a", 0.3883, 0.1854, 0.6197], ["H", "1a", 0.4028, 0.6071, 0.7273], ["H", "1a", 0.4588, 0.3373, 0.1222], ["H", "1a", 0.436, -0.0377, -0.0447], ["H", "1a", 0.5854, 0.2308, 0.7823], ["H", "1a", 0.6322, 0.8682, 0.9495], ["H", "1a", 0.5501, 0.8534, 0.6124], ["H", "1a", 0.6087, 0.5831, 0.0071], ["H", "1a", 0.6318, 1.0061, 0.1193], ["H", "1a", 0.7176, 0.2908, 0.5234], ["H", "1a", 0.8693, 0.5354, 0.4129], ["H", "1a", 1.0009, 0.401, 0.9022], ["H", "1a", 1.0218, 0.2577, 0.6422], ["O", "1a", 0.0346, 0.9398, 0.5818], ["O", "1a", 0.106, 0.3646, 0.4315], ["O", "1a", 0.123, 0.6901, 0.7704], ["O", "1a", 0.2772, 0.1759, 0.3039], ["O", "1a", 0.7392, 1.0191, 0.4377], ["O", "1a", 0.9084, 0.8306, 0.3073], ["O", "1a", 0.9229, 0.6554, 0.9185], ["O", "1a", 0.9817, 0.2502, 0.1579], ["N", "1a", 0.0196, 0.7428, 0.8457], ["S", "1a", 0.1745, 0.3106, 0.2983], ["S", "1a", 0.8397, 0.883, 0.4407]], "relaxed_in": "r²SCAN+rVV10", "starting_structure": "a measured one from the Crystallography Open Database"}, "ground_state": {"method": "r²SCAN+rVV10", "program": "dft", "energy_above_hull_meV_per_atom": 325, "magnetic_order": "none"}, "notes_on_the_results": {"notes": ["Every transition is moved up by 0.85 eV, which makes the least direct gap 3.68 eV, as in HSE06. The band gap in HSE06 is 3.64 eV, and without phonons nothing is absorbed between the two.", "The transition across r²SCAN+rVV10's least direct gap, at the zone-boundary point k = (0, 0.5, −0.5), is weak: its Kane energy 2|p|²/m is 0.02 eV, as a mean over polarisations. The first transition at that point whose mean Kane energy is 1 eV or more lies 1.65 eV higher.", "Some polarisation reaches 1 per μm at 3.68 eV, and at 3.78 eV all of them do, a spread of 0.10 eV. The first polarisation lies at 30° from b and the last at 18° from a, 84° apart.", "Up to 11 eV, the mean ε₂, smoothed by 0.1 eV, has peaks of 0.74 at 4.1 eV, 0.80 at 4.5 eV and 5.6 at 5.6 eV.", "The remaining notes are on the crystal's structure and ground state.", "The crystal's relaxation moved far from the starting structure.", "Its volume ends 8% smaller than in the measured structure from which it began. The calculation leaves out thermal and zero-point expansion."]}, "run_times": {"this_property": ["HSE06 single point with band energies (48 atoms, 3×3×3 k-mesh, bands at 8 k-points): 59 s on 32 vCPUs (Intel Xeon).", "r²SCAN+rVV10 single point with independent-particle optics (48 atoms, 48 k-points, 200 bands, k·p interpolation between the k-points): 1.7 min on 16 vCPUs (Intel Xeon).", "r²SCAN+rVV10 single point with independent-particle optics (48 atoms, 48 k-points, 1 k-point for the optics, 68 empty bands): 49 s on 16 vCPUs (Intel Xeon).", "Together these used 72 vCPU-minutes."]}}